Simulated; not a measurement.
{"formula": "CaGa2Se4", "space_group": "Fddd", "property": "self-trapping of a carrier as a small polaron", "of": {"carrier": "electron"}, "method": {"name": "r²SCAN supercell at one k-point, searched from several distortions in PBEsol, with the carrier's self-interaction avoided by taking its energy from an orbital of the distorted, neutral cell and its forces from a run with a twentieth of it, and corrected for the cell's size", "program": "VASP 6.6.1, with our DFT code for the permittivities, and pydefect 0.10.1 for the correction", "known_error": "In 34 cases in oxides and halides, of which only three were free holes, it agreed with measurement on whether a carrier traps itself."}, "notes": ["A starting distortion around a single atom was calculated for Ga, and for no other element.", "The remaining notes are on the crystal's structure and ground state.", "The gap in r²SCAN is typically 20 to 30% too narrow, by our tests."], "values": {"trapping_energy_eV": 0.0}, "structure": {"origin_choice": 2, "cell": {"a": 12.737, "b": 21.107, "c": 21.213}, "sites": [["Ca", "8a", 0.125, 0.125, 0.125], ["Ca", "8b", 0.125, 0.125, 0.625], ["Ca", "16g", 0.125, 0.125, 0.3729], ["Ga", "32h", 0.0848, 0.3044, 0.2497], ["Ga", "32h", 0.1237, 0.2612, 0.7506], ["Se", "32h", 0.0021, 0.0932, 0.2486], ["Se", "32h", 0.016, 0.083, 0.7514], ["Se", "32h", -0.0016, 0.2502, 0.1631], ["Se", "32h", 0.0016, 0.2501, 0.6636]], "relaxed_in": "r²SCAN", "starting_structure": "a measured one from the Crystallography Open Database"}, "ground_state": {"method": "r²SCAN", "program": "our DFT code", "energy_above_hull_meV_per_atom": 0, "magnetic_order": "none"}, "notes_on_the_results": {"notes": ["The supercell has 56 atoms, and its images lie 12.3 Å apart. In that cell, at one mean-value k-point, away from Γ, VASP relaxed three starting distortions with PBEsol, in which none bound the electron, and then the likeliest of them with r²SCAN. In r²SCAN, at that k-point, the undistorted cell's lowest empty orbital is 51% on Ga and 46% on Se, counting only what lies within spheres about the atoms, which would miss much of it if it is s-like. The electron's level is the energy of the lowest empty orbital of the distorted, neutral cell.", "A localised electron is only metastable, and costs 0.07 eV more than a free one at the conduction-band bottom. So the trapping energy is given as 0, though that cost is within this method's error. Its level lies 0.48 eV below that edge, and the distortion costs 0.55 eV.", "31% of its orbital is on one Ga, with 34% in all on three Se nearby. The Ga's 4 bonds to Se, of 2.38 to 2.43 Å, lengthen by between 0.11 and 0.15 Å.", "These energies already include pydefect's correction for the cell's small size, mostly for the ions' polarisation beyond it. It lowers the electron's energy by 0.14 eV and deepens its level by 0.28 eV, but those parts depend on the supercell, and only the totals belong to the crystal. The correction uses a high-frequency permittivity of 5.5 to 7.1 by axis, and a static permittivity of 9.8 to 12.6 by axis.", "The remaining notes are on the crystal's structure and ground state.", "An estimate puts this formula's other structure higher. It rests on a stored DFT result in our DFT code's r²SCAN+rVV10, shifted by a fit to the scale of our DFT code's r²SCAN. Only the shift depends on a structure that a learned potential relaxed."]}, "run_times": {"this_property": ["Our DFT code, r²SCAN single point (56 atoms, 2×2×2 k-mesh): 39 s on 4 vCPUs (AMD EPYC).", "Our DFT code, r²SCAN DFPT Γ-point phonons, permittivity and Born charges with their ground state (56 atoms, 16 k-points, further k-points of its own for the field's response): 9.6 min on 16 vCPUs (AMD EPYC).", "pydefect, finite-size charge corrections, 2 runs: 2 to 3 s each on 4 vCPUs (AMD EPYC)."]}}